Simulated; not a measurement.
{"formula": "MnInAlS4", "space_group": "Imma", "property": "magnetocrystalline anisotropy and orbital moments", "method": {"name": "r²SCAN with spin–orbit coupling, in the projected form, by second variation, without the spins' canting", "program": "dft", "known_error": "On insulators with first-row d³ or high-spin d⁵ ions in our tests, it missed the measured anisotropy by up to 0.35 meV per magnetic atom. On eight of those in the DFT code, second variation missed by up to 0.13 meV, which was half of that crystal's measured value, and gave the wrong sign for one with a tiny anisotropy. r²SCAN has no unique form for spins that can tilt. On 60 random magnets with small cells, in the DFT code but with older PAW data and coarser k-meshes, the spin–orbit part in its multicollinear form, which we trust less, differed from the projected form's by a median of 21%, and had the other sign for 6."}, "notes": ["These values belong to the calculated collinear order, which may well not be the real one, and another order would have others.", "The anisotropy is for 0 K, and includes the dipolar energy. We haven't tested the orbital moments against measurements.", "The remaining notes are on the crystal's structure and ground state.", "r²SCAN can choose the wrong magnetic order, or give one to a crystal that really has none."], "caution": "Some of these results are doubtful; see the notes after them.", "structure": {"cell": {"a": 7.319, "b": 7.459, "c": 10.426}, "sites": [["Mn", "4c", 0.25, 0.25, 0.25], ["In", "4a", 0, 0, 0], ["Al", "4e", 0, 0.25, 0.6336], ["S", "8h", 0, 0.0079, 0.2498], ["S", "8i", 0.2487, 0.25, 0.4962]], "relaxed_in": "r²SCAN", "starting_structure": "a calculated one from the Alexandria database"}, "values": {"anisotropy_constant_MJ_per_m3": 0.039, "anisotropy_energy_meV_per_magnetic_atom": 0.034, "easy_axis": "c", "hard_axis": "a", "direction_is_clear_of_the_known_error": false, "orbital_moments_μB": {"spins along c": {"Mn": 0.005}, "spins along b": {"Mn": 0.004}}}, "ground_state": {"method": "r²SCAN", "program": "dft", "energy_above_hull_meV_per_atom": 51, "magnetic_order": "antiferromagnetic"}, "notes_on_the_results": {"notes": ["In the calculated order, spins are opposed in all of the Mn–Mn pairs at 3.66 Å. The real crystal's pattern can be another.", "Spin–orbit coupling is added to the collinear state by second variation. In r²SCAN the spin moments within atomic spheres are Mn ±4.35 μB. Without spin–orbit coupling, and on a rough k-mesh, the gap is about 0.5 eV.", "The easiest direction comes out as c. Spins along b cost 0.0345 meV per magnetic atom more, and along a, the hardest, 0.1025. The barrier between the first two is K = 0.0388 MJ/m³, to within about 0.0001 from the k-points and their smearing. K is less than semilocal functionals usually miss by in an insulator, so which direction is easier isn't settled.", "In meV per magnetic atom, the energy along b less that along c is made of +0.0308 from spin–orbit coupling in second variation and +0.0037 from the dipolar fields between the atoms (without a sample's shape). Half the change in each element's spin–orbit energy is Mn +0.0144, In +0.0031, Al −0.0004, S +0.0134. That splits what two elements cause together equally between them, and would add up to the first part if second order were exact.", "Orbital moments are means over a site's atoms, projected on orthogonalised (Löwdin) atomic orbitals, in second variation, and positive where parallel to the atom's spin.", "The dipolar part is summed over the spin density of the run without spin–orbit coupling. It leaves out each atom's field on itself, taking an atom to be all the points that lie nearest to it. With touching spheres as the atoms, it would be +0.0044 meV per magnetic atom, in place of +0.0037.", "In its projected form, r²SCAN sees the spin density only along the direction that is being tested, so a tilt of the spins away from that direction has no exchange field. Symmetry lets the spins cant when they lie along some of these directions. The projected form leaves out the energy of that canting, which can exceed the whole anisotropy, and reverse its sign. Second variation in the multicollinear form, which includes canting but can also give an ion a false anisotropy, above all one of spin ½, would make the whole energy along b less that along c +0.0387 meV per magnetic atom, in place of +0.0345.", "The finest k-mesh has 288 points, with a smearing of 0.05 eV. The directions are compared by their free energies at that smearing. The PAW data and the cutoff, of 528 eV, are the defaults of the DFT code.", "The remaining notes are on the crystal's structure and ground state.", "Without a U, the gap in r²SCAN of a compound with moments on an open d shell can be several times too narrow."]}, "run_times": {"this_property": ["r²SCAN single point (28 atoms, 36 k-points, spin-polarised): 20 s on 8 vCPUs (Intel Xeon).", "NumPy and SciPy, dipolar sum over the spin density: 14 s on 8 vCPUs (Intel Xeon).", "r²SCAN single point with force-theorem magnetic anisotropy, continued from the converged state, 2 runs (28 atoms, 36 k-points, 288-point k-mesh for the non-self-consistent bands, spin-polarised): 3.6 to 5.0 min each on 8 vCPUs (Intel Xeon).", "Together these used 73 vCPU-minutes."]}}